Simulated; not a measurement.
{"material": "amorphous Ga₀.₈Mg₀.₂O₁.₀₂N₀.₂₅ on 4H-SiC", "family": "amorphous insulators on GaN and silicon carbide", "design": {"channel": "4H-SiC", "host": "Ga", "guest": "Mg", "share": 0.2, "nitrogen": 0.2}, "what": "one periodic stack of amorphous Ga₀.₈Mg₀.₂O₁.₀₂N₀.₂₅ and 4H-SiC(0001), with two interfaces", "formula": "Ga44Mg11C120H24N16O65Si120", "method": "Quenched from the melt with the learned potential PET-MAD, and partly relaxed in r²SCAN with the channel's inner planes held. The barriers use this stack's line-up, HSE06 edges for the channel, and dielectric-dependent PBE0 edges for the vibrating glass. The channel is two mirrored halves, whose backs are capped with hydrogen and face each other across a gap.", "check_against_measurements": {"summary": "Barriers for holes were compared with 18 photoemission values from three groups, mostly of simple oxides on GaN. A change of insulator within one group's values was 0.63 eV off, against 1.03 eV for predicting no change, but among the metal oxides alone it was hardly better than predicting no change. Barriers for electrons failed the same check (1.6 eV off, no better than no change), and oxynitrides, the interface's own dipole and the other properties are unchecked.", "properties": {"barrier for holes": {"bar": "missed, with an error in a change of 0.63 eV, where 0.5 was allowed and predicting no change gives 1.03", "least_change_taken_as_resolved": "0.65 eV"}}, "failed": {"barrier for electrons": "an error in a change of 1.63 eV, against a bar of 0.50 and 1.60 for predicting no change"}}, "known_limit": "Against 12 measured cases on GaN and SiC, ten of this method's conduction edges were within about 0.8 eV, as often high as low. MgO's was about 3 eV too low, and that of an oxide of Al and Ti 1.5 eV too high. So a change in the barrier for electrons between insulators was no better than predicting none.", "caveats": ["By our own rule, a cell is partly crystallised if its cations' strongest Bragg peak is over half a perfect crystal's. Glassy ones have 0.15 to 0.4 of it, and some lie between.", "The hybrid's gaps of these glasses can miss those of real films by about 2 eV either way. Silica's is 9.9 eV against a measured 8.9 (Afanas'ev and Stesmans, 2000), and MgO's barriers on GaN are 2.3 eV for holes and 0.1 for electrons, against a measured 1.2 and 2.8 (Supardan and colleagues, 2019)."], "quench_ps": 13.8, "partly_crystallised": false, "strongest_bragg_peak_of_the_cations": 0.19, "barriers_ev": {"electrons": -1.259, "holes": 2.103}, "r2scan_gap_at_one_k_point_ev": 1.459, "largest_force_left_ev_angstrom": 0.027, "structure_from_learned_potential": {"lattice_angstrom": [[9.228, 5.328, 0.0], [-9.228, 5.328, 0.0], [0.0, 0.0, 47.976]], "sites_fractional": [["Si", 0.0022, 0.5061, 0.5706], ["Si", 0.1663, 0.8448, 0.5721], ["Si", 0.998, 0.0036, 0.5704], ["Si", 0.1671, 0.3397, 0.5703], ["Si", 0.3318, 0.6743, 0.5703], ["Si", 0.3314, 0.1707, 0.5713], ["Si", 0.4997, 0.5053, 0.5703], ["Si", 0.6655, 0.8366, 0.5715], ["Si", 0.4999, 0.0048, 0.5735], ["Si", 0.6673, 0.3373, 0.5719], ["Si", 0.8321, 0.6697, 0.5713], ["Si", 0.8332, 0.1715, 0.5714], ["C", 0.1654, 0.6752, 0.5582], ["C", 0.334, 0.005, 0.5585], ["C", 0.1655, 0.1697, 0.5579], ["C", 0.3333, 0.5059, 0.5577], ["C", 0.5003, 0.839, 0.5583], ["C", 0.4999, 0.3365, 0.5584], ["C", 0.6672, 0.67, 0.5577], ["C", 0.8329, 0.0036, 0.558], ["C", 0.6657, 0.17, 0.5588], ["C", 0.8333, 0.5033, 0.5585], ["C", 0.9981, 0.8369, 0.5584], ["C", 0.0001, 0.3385, 0.5575], ["Si", 0.1665, 0.6686, 0.5188], ["Si", 0.3338, 0.0007, 0.5191], ["Si", 0.1664, 0.1669, 0.5186], ["Si", 0.3334, 0.501, 0.5186], ["Si", 0.5003, 0.8348, 0.5191], ["Si", 0.5, 0.3335, 0.5189], ["Si", 0.6668, 0.6672, 0.5187], ["Si", 0.8331, 0.0005, 0.5188], ["Si", 0.666, 0.1668, 0.5193], ["Si", 0.8329, 0.5001, 0.5189], ["Si", 0.9996, 0.8339, 0.5188], ["Si", 0.9997, 0.3341, 0.5186], ["C", 0.1667, 0.5, 0.5057], ["C", 0.3333, 0.8333, 0.5057], ["C", 0.1667, 1.0, 0.5057], ["C", 0.3333, 0.3333, 0.5057], ["C", 0.5, 0.6667, 0.5057], ["C", 0.5, 0.1667, 0.5057], ["C", 0.6667, 0.5, 0.5057], ["C", 0.8333, 0.8333, 0.5057], ["C", 0.6667, 1.0, 0.5057], ["C", 0.8333, 0.3333, 0.5057], ["C", 0.0, 0.6667, 0.5057], ["C", 0.0, 0.1667, 0.5057], ["Si", 0.1667, 0.5, 0.4662], ["Si", 0.3333, 0.8333, 0.4662], ["Si", 0.1667, 1.0, 0.4662], ["Si", 0.3333, 0.3333, 0.4662], ["Si", 0.5, 0.6667, 0.4662], ["Si", 0.5, 0.1667, 0.4662], ["Si", 0.6667, 0.5, 0.4662], ["Si", 0.8333, 0.8333, 0.4662], ["Si", 0.6667, 1.0, 0.4662], ["Si", 0.8333, 0.3333, 0.4662], ["Si", 0.0, 0.6667, 0.4662], ["Si", 0.0, 0.1667, 0.4662], ["C", 0.1667, 0.6667, 0.4531], ["C", 0.3333, 0.0, 0.4531], ["C", 0.1667, 0.1667, 0.4531], ["C", 0.3333, 0.5, 0.4531], ["C", 0.5, 0.8333, 0.4531], ["C", 0.5, 0.3333, 0.4531], ["C", 0.6667, 0.6667, 0.4531], ["C", 0.8333, 0.0, 0.4531], ["C", 0.6667, 0.1667, 0.4531], ["C", 0.8333, 0.5, 0.4531], ["C", 0.0, 0.8333, 0.4531], ["C", 0.0, 0.3333, 0.4531], ["Si", 0.1667, 0.6667, 0.4138], ["Si", 0.3333, 0.0, 0.4138], ["Si", 0.1667, 0.1667, 0.4138], ["Si", 0.3333, 0.5, 0.4138], ["Si", 0.5, 0.8333, 0.4138], ["Si", 0.5, 0.3333, 0.4138], ["Si", 0.6667, 0.6667, 0.4138], ["Si", 0.8333, 0.0, 0.4138], ["Si", 0.6667, 0.1667, 0.4138], ["Si", 0.8333, 0.5, 0.4138], ["Si", 0.0, 0.8333, 0.4138], ["Si", 0.0, 0.3333, 0.4138], ["C", 1.0, 0.5, 0.4008], ["C", 0.1667, 0.8333, 0.4008], ["C", 0.0, 0.0, 0.4008], ["C", 0.1667, 0.3333, 0.4008], ["C", 0.3333, 0.6667, 0.4008], ["C", 0.3333, 0.1667, 0.4008], ["C", 0.5, 0.5, 0.4008], ["C", 0.6667, 0.8333, 0.4008], ["C", 0.5, 1.0, 0.4008], ["C", 0.6667, 0.3333, 0.4008], ["C", 0.8333, 0.6667, 0.4008], ["C", 0.8333, 0.1667, 0.4008], ["Si", 1.0, 0.5, 0.3613], ["Si", 0.1667, 0.8333, 0.3613], ["Si", 0.0, 0.0, 0.3613], ["Si", 0.1667, 0.3333, 0.3613], ["Si", 0.3333, 0.6667, 0.3613], ["Si", 0.3333, 0.1667, 0.3613], ["Si", 0.5, 0.5, 0.3613], ["Si", 0.6667, 0.8333, 0.3613], ["Si", 0.5, 1.0, 0.3613], ["Si", 0.6667, 0.3333, 0.3613], ["Si", 0.8333, 0.6667, 0.3613], ["Si", 0.8333, 0.1667, 0.3613], ["C", 0.1667, 0.6667, 0.3481], ["C", 0.3333, 0.0, 0.3481], ["C", 0.1667, 0.1667, 0.3481], ["C", 0.3333, 0.5, 0.3481], ["C", 0.5, 0.8333, 0.3481], ["C", 0.5, 0.3333, 0.3481], ["C", 0.6667, 0.6667, 0.3481], ["C", 0.8333, 0.0, 0.3481], ["C", 0.6667, 0.1667, 0.3481], ["C", 0.8333, 0.5, 0.3481], ["C", 0.0, 0.8333, 0.3481], ["C", 0.0, 0.3333, 0.3481], ["H", 0.1667, 0.6667, 0.3258], ["H", 0.3333, 0.0, 0.3258], ["H", 0.1667, 0.1667, 0.3258], ["H", 0.3333, 0.5, 0.3258], ["H", 0.5, 0.8333, 0.3258], ["H", 0.5, 0.3333, 0.3258], ["H", 0.6667, 0.6667, 0.3258], ["H", 0.8333, 0.0, 0.3258], ["H", 0.6667, 0.1667, 0.3258], ["H", 0.8333, 0.5, 0.3258], ["H", 0.0, 0.8333, 0.3258], ["H", 0.0, 0.3333, 0.3258], ["Si", 0.0032, 0.5009, 0.9995], ["Si", 0.1661, 0.831, 0.0011], ["Si", 0.0024, 0.0006, 0.9994], ["Si", 0.167, 0.3345, 0.9975], ["Si", 0.339, 0.6737, 0.0013], ["Si", 0.333, 0.1648, 0.9992], ["Si", 0.5026, 0.5021, 0.9997], ["Si", 0.6694, 0.8357, 0.9995], ["Si", 0.5063, 0.0062, 0.0024], ["Si", 0.6679, 0.3358, 0.9996], ["Si", 0.8347, 0.6673, 0.9997], ["Si", 0.8336, 0.1679, 0.9997], ["C", 0.1689, 0.6669, 0.0137], ["C", 0.3339, 0.0002, 0.0133], ["C", 0.1687, 0.1688, 0.0121], ["C", 0.3344, 0.5017, 0.012], ["C", 0.5052, 0.8373, 0.0139], ["C", 0.499, 0.3328, 0.0126], ["C", 0.6685, 0.6688, 0.0127], ["C", 0.8353, 0.001, 0.0124], ["C", 0.6713, 0.1726, 0.014], ["C", 0.8355, 0.5012, 0.0127], ["C", 0.0001, 0.8336, 0.0134], ["C", 0.0018, 0.3336, 0.0125], ["Si", 0.1667, 0.6665, 0.0527], ["Si", 0.333, 0.0002, 0.0526], ["Si", 0.1671, 0.1674, 0.0519], ["Si", 0.333, 0.4995, 0.0519], ["Si", 0.5011, 0.8338, 0.0529], ["Si", 0.4994, 0.3329, 0.0522], ["Si", 0.6671, 0.6673, 0.0522], ["Si", 0.8337, 1.0, 0.0521], ["Si", 0.6681, 0.1684, 0.0528], ["Si", 0.8337, 0.5, 0.0522], ["Si", 0.9996, 0.8333, 0.0525], ["Si", 0.0005, 0.3333, 0.052], ["C", 0.1667, 0.5, 0.0655], ["C", 0.3333, 0.8333, 0.0655], ["C", 0.1667, 1.0, 0.0655], ["C", 0.3333, 0.3333, 0.0655], ["C", 0.5, 0.6667, 0.0655], ["C", 0.5, 0.1667, 0.0655], ["C", 0.6667, 0.5, 0.0655], ["C", 0.8333, 0.8333, 0.0655], ["C", 0.6667, 1.0, 0.0655], ["C", 0.8333, 0.3333, 0.0655], ["C", 0.0, 0.6667, 0.0655], ["C", 0.0, 0.1667, 0.0655], ["Si", 0.1667, 0.5, 0.105], ["Si", 0.3333, 0.8333, 0.105], ["Si", 0.1667, 1.0, 0.105], ["Si", 0.3333, 0.3333, 0.105], ["Si", 0.5, 0.6667, 0.105], ["Si", 0.5, 0.1667, 0.105], ["Si", 0.6667, 0.5, 0.105], ["Si", 0.8333, 0.8333, 0.105], ["Si", 0.6667, 1.0, 0.105], ["Si", 0.8333, 0.3333, 0.105], ["Si", 0.0, 0.6667, 0.105], ["Si", 0.0, 0.1667, 0.105], ["C", 0.1667, 0.6667, 0.1181], ["C", 0.3333, 0.0, 0.1181], ["C", 0.1667, 0.1667, 0.1181], ["C", 0.3333, 0.5, 0.1181], ["C", 0.5, 0.8333, 0.1181], ["C", 0.5, 0.3333, 0.1181], ["C", 0.6667, 0.6667, 0.1181], ["C", 0.8333, 0.0, 0.1181], ["C", 0.6667, 0.1667, 0.1181], ["C", 0.8333, 0.5, 0.1181], ["C", 0.0, 0.8333, 0.1181], ["C", 0.0, 0.3333, 0.1181], ["Si", 0.1667, 0.6667, 0.1575], ["Si", 0.3333, 0.0, 0.1575], ["Si", 0.1667, 0.1667, 0.1575], ["Si", 0.3333, 0.5, 0.1575], ["Si", 0.5, 0.8333, 0.1575], ["Si", 0.5, 0.3333, 0.1575], ["Si", 0.6667, 0.6667, 0.1575], ["Si", 0.8333, 0.0, 0.1575], ["Si", 0.6667, 0.1667, 0.1575], ["Si", 0.8333, 0.5, 0.1575], ["Si", 0.0, 0.8333, 0.1575], ["Si", 0.0, 0.3333, 0.1575], ["C", 1.0, 0.5, 0.1705], ["C", 0.1667, 0.8333, 0.1705], ["C", 0.0, 0.0, 0.1705], ["C", 0.1667, 0.3333, 0.1705], ["C", 0.3333, 0.6667, 0.1705], ["C", 0.3333, 0.1667, 0.1705], ["C", 0.5, 0.5, 0.1705], ["C", 0.6667, 0.8333, 0.1705], ["C", 0.5, 1.0, 0.1705], ["C", 0.6667, 0.3333, 0.1705], ["C", 0.8333, 0.6667, 0.1705], ["C", 0.8333, 0.1667, 0.1705], ["Si", 1.0, 0.5, 0.2099], ["Si", 0.1667, 0.8333, 0.2099], ["Si", 0.0, 0.0, 0.2099], ["Si", 0.1667, 0.3333, 0.2099], ["Si", 0.3333, 0.6667, 0.2099], ["Si", 0.3333, 0.1667, 0.2099], ["Si", 0.5, 0.5, 0.2099], ["Si", 0.6667, 0.8333, 0.2099], ["Si", 0.5, 1.0, 0.2099], ["Si", 0.6667, 0.3333, 0.2099], ["Si", 0.8333, 0.6667, 0.2099], ["Si", 0.8333, 0.1667, 0.2099], ["C", 0.1667, 0.6667, 0.2231], ["C", 0.3333, 0.0, 0.2231], ["C", 0.1667, 0.1667, 0.2231], ["C", 0.3333, 0.5, 0.2231], ["C", 0.5, 0.8333, 0.2231], ["C", 0.5, 0.3333, 0.2231], ["C", 0.6667, 0.6667, 0.2231], ["C", 0.8333, 0.0, 0.2231], ["C", 0.6667, 0.1667, 0.2231], ["C", 0.8333, 0.5, 0.2231], ["C", 0.0, 0.8333, 0.2231], ["C", 0.0, 0.3333, 0.2231], ["H", 0.1667, 0.6667, 0.2454], ["H", 0.3333, 0.0, 0.2454], ["H", 0.1667, 0.1667, 0.2454], ["H", 0.3333, 0.5, 0.2454], ["H", 0.5, 0.8333, 0.2454], ["H", 0.5, 0.3333, 0.2454], ["H", 0.6667, 0.6667, 0.2454], ["H", 0.8333, 0.0, 0.2454], ["H", 0.6667, 0.1667, 0.2454], ["H", 0.8333, 0.5, 0.2454], ["H", 0.0, 0.8333, 0.2454], ["H", 0.0, 0.3333, 0.2454], ["N", 0.9541, 0.2987, 0.9059], ["O", 0.436, 0.3697, 0.6562], ["O", 0.0191, 0.5109, 0.9656], ["O", 0.6566, 0.8394, 0.9648], ["Ga", 0.9556, 0.8987, 0.6934], ["Ga", 0.5487, 0.151, 0.7377], ["Ga", 0.5394, 0.9884, 0.8908], ["Ga", 0.8415, 0.5188, 0.6256], ["O", 0.7138, 0.0156, 0.8668], ["O", 0.9, 0.5747, 0.7677], ["N", 0.5591, 0.5454, 0.7106], ["Ga", 0.3077, 0.5809, 0.8308], ["Ga", 0.367, 0.5032, 0.7207], ["O", 0.7951, 0.4271, 0.7121], ["O", 0.3683, 0.2457, 0.8655], ["Mg", 0.3561, 0.3945, 0.9381], ["Ga", 0.8062, 0.8515, 0.7789], ["Ga", 0.7056, 0.4954, 0.7774], ["O", 0.0619, 0.434, 0.7716], ["N", 0.1149, 0.895, 0.9129], ["O", 0.0107, 0.9982, 0.9654], ["O", 0.1304, 0.6257, 0.9121], ["O", 0.1661, 0.7411, 0.7584], ["N", 0.6339, 0.4551, 0.8131], ["O", 0.5696, 0.8427, 0.914], ["Ga", 0.1348, 0.0169, 0.6335], ["O", 0.6623, 0.8223, 0.6048], ["O", 0.3098, 0.5186, 0.9136], ["N", 0.7291, 0.4312, 0.872], ["O", 0.2949, 0.0401, 0.6545], ["Ga", 0.7951, 0.3432, 0.9017], ["O", 0.2272, 0.6843, 0.8139], ["N", 0.3725, 0.841, 0.8714], ["O", 0.2712, 0.3477, 0.7475], ["O", 0.5018, 0.3539, 0.9213], ["O", 0.4636, 0.2035, 0.7096], ["Mg", 0.3627, 0.8693, 0.8304], ["O", 0.9949, 0.0071, 0.6058], ["O", 0.4971, 0.5029, 0.6045], ["Ga", 0.337, 0.9194, 0.6297], ["O", 0.1706, 0.8764, 0.6063], ["Mg", 0.0948, 0.7263, 0.6791], ["Ga", 0.5929, 0.5505, 0.6712], ["N", 0.517, 0.6819, 0.842], ["N", 0.7033, 0.9208, 0.7589], ["O", 0.279, 0.8765, 0.7056], ["O", 0.9789, 0.8854, 0.7661], ["Ga", 0.4818, 0.8606, 0.9474], ["O", 0.5111, 0.5046, 0.9657], ["O", 0.827, 0.5137, 0.9211], ["N", 0.6071, 0.179, 0.9029], ["O", 0.9696, 0.2115, 0.7303], ["O", 0.6289, 0.7107, 0.6539], ["Ga", 0.4942, 0.341, 0.6215], ["O", 0.2287, 0.3751, 0.6961], ["Mg", 0.6255, 0.746, 0.731], ["O", 0.4573, 0.9831, 0.7582], ["Ga", 0.6254, 0.0132, 0.7793], ["O", 0.3276, 0.1812, 0.6058], ["N", 0.0422, 0.1028, 0.8647], ["O", 0.9285, 0.4556, 0.8186], ["O", 0.8135, 0.9106, 0.8171], ["O", 0.0064, 0.5213, 0.6052], ["Ga", 0.0027, 0.7529, 0.7468], ["O", 0.5991, 0.337, 0.754], ["Mg", 0.9978, 0.6575, 0.9427], ["O", 0.3878, 0.9339, 0.9253], ["Ga", 0.136, 0.2204, 0.7204], ["Ga", 0.1648, 0.5854, 0.6318], ["Ga", 0.2257, 0.2846, 0.8623], ["O", 0.352, 0.6952, 0.967], ["Ga", 0.0754, 0.6006, 0.7878], ["O", 0.3256, 0.6799, 0.6041], ["N", 0.0477, 0.2241, 0.8041], ["O", 0.7032, 0.1489, 0.7229], ["Ga", 0.1583, 0.9816, 0.9481], ["Mg", 0.5063, 0.1611, 0.9421], ["N", 0.168, 0.3435, 0.9611], ["Ga", 0.9983, 0.1871, 0.6205], ["Ga", 0.2395, 0.8263, 0.8999], ["O", 0.1377, 0.0627, 0.7052], ["N", 0.6697, 0.3452, 0.6089], ["O", 0.326, 0.146, 0.9641], ["Mg", 0.4436, 0.6758, 0.8858], ["O", 0.9805, 0.8698, 0.656], ["O", 0.2384, 0.7593, 0.6508], ["N", 0.2064, 0.4475, 0.859], ["Ga", 0.6463, 0.8819, 0.8371], ["Ga", 0.7693, 0.4516, 0.8347], ["O", 0.8947, 0.7695, 0.8684], ["O", 0.8283, 0.1637, 0.9656], ["Ga", 0.9843, 0.0713, 0.8271], ["Ga", 0.7926, 0.6139, 0.89], ["Ga", 0.1939, 0.3614, 0.7807], ["O", 0.6559, 0.3357, 0.9656], ["O", 0.7584, 0.2144, 0.7787], ["Ga", 0.1369, 0.4727, 0.8928], ["O", 0.9786, 0.5289, 0.6569], ["Ga", 0.6758, 0.1695, 0.6247], ["Ga", 0.6655, 0.4991, 0.9444], ["O", 0.8879, 0.9855, 0.9125], ["O", 0.9747, 0.7493, 0.7091], ["Ga", 0.7948, 0.0436, 0.728], ["O", 0.154, 0.8236, 0.967], ["Mg", 0.8011, 0.8054, 0.6301], ["N", 0.8349, 0.1748, 0.6068], ["N", 0.5039, 0.015, 0.6093], ["Ga", 0.3326, 0.8125, 0.7367], ["O", 0.7966, 0.8993, 0.7067], ["O", 0.3514, 0.4882, 0.802], ["O", 0.4077, 0.6891, 0.7304], ["Ga", 0.9862, 0.2536, 0.9445], ["Ga", 0.5291, 0.2943, 0.8861], ["Ga", 0.7293, 0.8333, 0.9296], ["O", 0.1597, 0.339, 0.604], ["Ga", 0.2551, 0.3566, 0.6582], ["Ga", 0.8045, 0.3882, 0.6754], ["O", 0.5562, 0.9596, 0.8149], ["Ga", 0.9225, 0.2986, 0.7995], ["Mg", 0.8702, 0.333, 0.7409], ["O", 0.8386, 0.6707, 0.606], ["Mg", 0.4797, 0.6642, 0.6259], ["Ga", 0.5526, 0.5735, 0.8132], ["Ga", 0.8891, 0.1166, 0.8857], ["O", 0.7181, 0.21, 0.6613], ["Mg", 0.1999, 0.5487, 0.9456], ["Ga", 0.3047, 0.0517, 0.693], ["O", 0.2861, 0.5299, 0.6477], ["O", 0.8299, 0.6582, 0.9655], ["O", 0.659, 0.6513, 0.7754], ["O", 0.103, 0.1732, 0.6499], ["O", 0.7269, 0.4993, 0.6587], ["O", 0.6845, 0.6537, 0.9164], ["Ga", 0.6111, 0.4072, 0.7182], ["O", 0.5248, 0.0204, 0.9689], ["Ga", 0.0081, 0.9345, 0.888]]}, "structure_after_r2scan": {"lattice_angstrom": [[9.228, 5.328, 0.0], [-9.228, 5.328, 0.0], [0.0, 0.0, 47.976]], "sites_fractional": [["Si", 0.0006, 0.5037, 0.5718], ["Si", 0.1654, 0.8415, 0.5721], ["Si", 0.9969, 0.0012, 0.5703], ["Si", 0.1662, 0.3385, 0.5705], ["Si", 0.331, 0.6696, 0.571], ["Si", 0.3286, 0.1667, 0.5709], ["Si", 0.4986, 0.5017, 0.5701], ["Si", 0.6636, 0.8332, 0.5717], ["Si", 0.4985, 0.0009, 0.5733], ["Si", 0.6645, 0.3327, 0.5711], ["Si", 0.8309, 0.6688, 0.5704], ["Si", 0.8333, 0.1685, 0.5718], ["C", 0.1644, 0.6716, 0.5591], ["C", 0.3328, 0.0022, 0.5585], ["C", 0.1639, 0.1683, 0.558], ["C", 0.3327, 0.5032, 0.5578], ["C", 0.4983, 0.8352, 0.5585], ["C", 0.4977, 0.333, 0.5581], ["C", 0.6654, 0.6676, 0.5576], ["C", 0.8313, 0.0007, 0.5582], ["C", 0.6654, 0.1668, 0.5588], ["C", 0.8325, 0.5011, 0.5587], ["C", 0.9981, 0.8354, 0.5583], ["C", 0.999, 0.3373, 0.558], ["Si", 0.1662, 0.6677, 0.5192], ["Si", 0.3336, 0.0001, 0.5191], ["Si", 0.1661, 0.1668, 0.5187], ["Si", 0.3333, 0.5007, 0.5186], ["Si", 0.4998, 0.8339, 0.5192], ["Si", 0.4995, 0.3328, 0.5187], ["Si", 0.6664, 0.6669, 0.5186], ["Si", 0.8327, 0.9999, 0.5189], ["Si", 0.6662, 0.1661, 0.5192], ["Si", 0.8333, 0.4998, 0.5189], ["Si", 0.9998, 0.8338, 0.5187], ["Si", 0.9996, 0.3342, 0.5189], ["C", 0.1667, 0.5, 0.5057], ["C", 0.3333, 0.8333, 0.5057], ["C", 0.1667, 1.0, 0.5057], ["C", 0.3333, 0.3333, 0.5057], ["C", 0.5, 0.6667, 0.5057], ["C", 0.5, 0.1667, 0.5057], ["C", 0.6667, 0.5, 0.5057], ["C", 0.8333, 0.8333, 0.5057], ["C", 0.6667, 1.0, 0.5057], ["C", 0.8333, 0.3333, 0.5057], ["C", 0.0, 0.6667, 0.5057], ["C", 0.0, 0.1667, 0.5057], ["Si", 0.1667, 0.5, 0.4662], ["Si", 0.3333, 0.8333, 0.4662], ["Si", 0.1667, 1.0, 0.4662], ["Si", 0.3333, 0.3333, 0.4662], ["Si", 0.5, 0.6667, 0.4662], ["Si", 0.5, 0.1667, 0.4662], ["Si", 0.6667, 0.5, 0.4662], ["Si", 0.8333, 0.8333, 0.4662], ["Si", 0.6667, 1.0, 0.4662], ["Si", 0.8333, 0.3333, 0.4662], ["Si", 0.0, 0.6667, 0.4662], ["Si", 0.0, 0.1667, 0.4662], ["C", 0.1667, 0.6667, 0.4531], ["C", 0.3333, 0.0, 0.4531], ["C", 0.1667, 0.1667, 0.4531], ["C", 0.3333, 0.5, 0.4531], ["C", 0.5, 0.8333, 0.4531], ["C", 0.5, 0.3333, 0.4531], ["C", 0.6667, 0.6667, 0.4531], ["C", 0.8333, 0.0, 0.4531], ["C", 0.6667, 0.1667, 0.4531], ["C", 0.8333, 0.5, 0.4531], ["C", 0.0, 0.8333, 0.4531], ["C", 0.0, 0.3333, 0.4531], ["Si", 0.1667, 0.6667, 0.4138], ["Si", 0.3333, 0.0, 0.4138], ["Si", 0.1667, 0.1667, 0.4138], ["Si", 0.3333, 0.5, 0.4138], ["Si", 0.5, 0.8333, 0.4138], ["Si", 0.5, 0.3333, 0.4138], ["Si", 0.6667, 0.6667, 0.4138], ["Si", 0.8333, 0.0, 0.4138], ["Si", 0.6667, 0.1667, 0.4138], ["Si", 0.8333, 0.5, 0.4138], ["Si", 0.0, 0.8333, 0.4138], ["Si", 0.0, 0.3333, 0.4138], ["C", 1.0, 0.5, 0.4008], ["C", 0.1667, 0.8333, 0.4008], ["C", 0.0, 0.0, 0.4008], ["C", 0.1667, 0.3333, 0.4008], ["C", 0.3333, 0.6667, 0.4008], ["C", 0.3333, 0.1667, 0.4008], ["C", 0.5, 0.5, 0.4008], ["C", 0.6667, 0.8333, 0.4008], ["C", 0.5, 1.0, 0.4008], ["C", 0.6667, 0.3333, 0.4008], ["C", 0.8333, 0.6667, 0.4008], ["C", 0.8333, 0.1667, 0.4008], ["Si", 1.0, 0.5, 0.3613], ["Si", 0.1667, 0.8333, 0.3613], ["Si", 0.0, 0.0, 0.3613], ["Si", 0.1667, 0.3333, 0.3613], ["Si", 0.3333, 0.6667, 0.3613], ["Si", 0.3333, 0.1667, 0.3613], ["Si", 0.5, 0.5, 0.3613], ["Si", 0.6667, 0.8333, 0.3613], ["Si", 0.5, 1.0, 0.3613], ["Si", 0.6667, 0.3333, 0.3613], ["Si", 0.8333, 0.6667, 0.3613], ["Si", 0.8333, 0.1667, 0.3613], ["C", 0.1667, 0.6667, 0.3481], ["C", 0.3333, 0.0, 0.3481], ["C", 0.1667, 0.1667, 0.3481], ["C", 0.3333, 0.5, 0.3481], ["C", 0.5, 0.8333, 0.3481], ["C", 0.5, 0.3333, 0.3481], ["C", 0.6667, 0.6667, 0.3481], ["C", 0.8333, 0.0, 0.3481], ["C", 0.6667, 0.1667, 0.3481], ["C", 0.8333, 0.5, 0.3481], ["C", 0.0, 0.8333, 0.3481], ["C", 0.0, 0.3333, 0.3481], ["H", 0.1667, 0.6667, 0.3258], ["H", 0.3333, 0.0, 0.3258], ["H", 0.1667, 0.1667, 0.3258], ["H", 0.3333, 0.5, 0.3258], ["H", 0.5, 0.8333, 0.3258], ["H", 0.5, 0.3333, 0.3258], ["H", 0.6667, 0.6667, 0.3258], ["H", 0.8333, 0.0, 0.3258], ["H", 0.6667, 0.1667, 0.3258], ["H", 0.8333, 0.5, 0.3258], ["H", 0.0, 0.8333, 0.3258], ["H", 0.0, 0.3333, 0.3258], ["Si", 0.0032, 0.4972, 0.9996], ["Si", 0.1655, 0.8269, 0.0014], ["Si", 0.0019, 0.9971, 0.9994], ["Si", 0.1662, 0.3299, 0.998], ["Si", 0.3378, 0.6691, 0.0014], ["Si", 0.3319, 0.1604, 0.9993], ["Si", 0.5019, 0.4979, 0.9996], ["Si", 0.6688, 0.8316, 0.9999], ["Si", 0.505, 0.0015, 0.0023], ["Si", 0.6668, 0.3309, 0.9999], ["Si", 0.8337, 0.6633, 0.9995], ["Si", 0.8324, 0.1641, 0.9999], ["C", 0.1685, 0.6636, 0.0138], ["C", 0.3335, 0.9967, 0.0132], ["C", 0.168, 0.1649, 0.0122], ["C", 0.3341, 0.4982, 0.012], ["C", 0.5042, 0.8334, 0.0139], ["C", 0.4983, 0.3294, 0.0126], ["C", 0.6679, 0.665, 0.0126], ["C", 0.835, 0.9978, 0.0123], ["C", 0.6698, 0.1681, 0.0139], ["C", 0.8351, 0.4978, 0.0125], ["C", 0.9992, 0.8303, 0.0132], ["C", 0.0008, 0.3301, 0.0126], ["Si", 0.1667, 0.6659, 0.0528], ["Si", 0.3331, 0.9997, 0.0526], ["Si", 0.167, 0.1667, 0.052], ["Si", 0.333, 0.499, 0.052], ["Si", 0.5009, 0.8332, 0.0529], ["Si", 0.4991, 0.3322, 0.0522], ["Si", 0.667, 0.6665, 0.0522], ["Si", 0.8338, 0.9995, 0.0521], ["Si", 0.6678, 0.1677, 0.0528], ["Si", 0.8337, 0.4995, 0.0521], ["Si", 0.9993, 0.8326, 0.0524], ["Si", 0.0002, 0.3327, 0.0521], ["C", 0.1667, 0.5, 0.0655], ["C", 0.3333, 0.8333, 0.0655], ["C", 0.1667, 1.0, 0.0655], ["C", 0.3333, 0.3333, 0.0655], ["C", 0.5, 0.6667, 0.0655], ["C", 0.5, 0.1667, 0.0655], ["C", 0.6667, 0.5, 0.0655], ["C", 0.8333, 0.8333, 0.0655], ["C", 0.6667, 1.0, 0.0655], ["C", 0.8333, 0.3333, 0.0655], ["C", 0.0, 0.6667, 0.0655], ["C", 0.0, 0.1667, 0.0655], ["Si", 0.1667, 0.5, 0.105], ["Si", 0.3333, 0.8333, 0.105], ["Si", 0.1667, 1.0, 0.105], ["Si", 0.3333, 0.3333, 0.105], ["Si", 0.5, 0.6667, 0.105], ["Si", 0.5, 0.1667, 0.105], ["Si", 0.6667, 0.5, 0.105], ["Si", 0.8333, 0.8333, 0.105], ["Si", 0.6667, 1.0, 0.105], ["Si", 0.8333, 0.3333, 0.105], ["Si", 0.0, 0.6667, 0.105], ["Si", 0.0, 0.1667, 0.105], ["C", 0.1667, 0.6667, 0.1181], ["C", 0.3333, 0.0, 0.1181], ["C", 0.1667, 0.1667, 0.1181], ["C", 0.3333, 0.5, 0.1181], ["C", 0.5, 0.8333, 0.1181], ["C", 0.5, 0.3333, 0.1181], ["C", 0.6667, 0.6667, 0.1181], ["C", 0.8333, 0.0, 0.1181], ["C", 0.6667, 0.1667, 0.1181], ["C", 0.8333, 0.5, 0.1181], ["C", 0.0, 0.8333, 0.1181], ["C", 0.0, 0.3333, 0.1181], ["Si", 0.1667, 0.6667, 0.1575], ["Si", 0.3333, 0.0, 0.1575], ["Si", 0.1667, 0.1667, 0.1575], ["Si", 0.3333, 0.5, 0.1575], ["Si", 0.5, 0.8333, 0.1575], ["Si", 0.5, 0.3333, 0.1575], ["Si", 0.6667, 0.6667, 0.1575], ["Si", 0.8333, 0.0, 0.1575], ["Si", 0.6667, 0.1667, 0.1575], ["Si", 0.8333, 0.5, 0.1575], ["Si", 0.0, 0.8333, 0.1575], ["Si", 0.0, 0.3333, 0.1575], ["C", 1.0, 0.5, 0.1705], ["C", 0.1667, 0.8333, 0.1705], ["C", 0.0, 0.0, 0.1705], ["C", 0.1667, 0.3333, 0.1705], ["C", 0.3333, 0.6667, 0.1705], ["C", 0.3333, 0.1667, 0.1705], ["C", 0.5, 0.5, 0.1705], ["C", 0.6667, 0.8333, 0.1705], ["C", 0.5, 1.0, 0.1705], ["C", 0.6667, 0.3333, 0.1705], ["C", 0.8333, 0.6667, 0.1705], ["C", 0.8333, 0.1667, 0.1705], ["Si", 1.0, 0.5, 0.2099], ["Si", 0.1667, 0.8333, 0.2099], ["Si", 0.0, 0.0, 0.2099], ["Si", 0.1667, 0.3333, 0.2099], ["Si", 0.3333, 0.6667, 0.2099], ["Si", 0.3333, 0.1667, 0.2099], ["Si", 0.5, 0.5, 0.2099], ["Si", 0.6667, 0.8333, 0.2099], ["Si", 0.5, 1.0, 0.2099], ["Si", 0.6667, 0.3333, 0.2099], ["Si", 0.8333, 0.6667, 0.2099], ["Si", 0.8333, 0.1667, 0.2099], ["C", 0.1667, 0.6667, 0.2231], ["C", 0.3333, 0.0, 0.2231], ["C", 0.1667, 0.1667, 0.2231], ["C", 0.3333, 0.5, 0.2231], ["C", 0.5, 0.8333, 0.2231], ["C", 0.5, 0.3333, 0.2231], ["C", 0.6667, 0.6667, 0.2231], ["C", 0.8333, 0.0, 0.2231], ["C", 0.6667, 0.1667, 0.2231], ["C", 0.8333, 0.5, 0.2231], ["C", 0.0, 0.8333, 0.2231], ["C", 0.0, 0.3333, 0.2231], ["H", 0.1667, 0.6667, 0.2454], ["H", 0.3333, 0.0, 0.2454], ["H", 0.1667, 0.1667, 0.2454], ["H", 0.3333, 0.5, 0.2454], ["H", 0.5, 0.8333, 0.2454], ["H", 0.5, 0.3333, 0.2454], ["H", 0.6667, 0.6667, 0.2454], ["H", 0.8333, 0.0, 0.2454], ["H", 0.6667, 0.1667, 0.2454], ["H", 0.8333, 0.5, 0.2454], ["H", 0.0, 0.8333, 0.2454], ["H", 0.0, 0.3333, 0.2454], ["N", 0.9538, 0.2759, 0.9063], ["O", 0.4546, 0.3601, 0.6565], ["O", 0.0213, 0.5059, 0.9657], ["O", 0.6556, 0.8314, 0.965], ["Ga", 0.9642, 0.8683, 0.693], ["Ga", 0.5537, 0.1157, 0.738], ["Ga", 0.5372, 0.9666, 0.8914], ["Ga", 0.8267, 0.5104, 0.622], ["O", 0.7147, 0.992, 0.8668], ["O", 0.9061, 0.5419, 0.7681], ["N", 0.5745, 0.5161, 0.7108], ["Ga", 0.3096, 0.5502, 0.8314], ["Ga", 0.3828, 0.4721, 0.7217], ["O", 0.8028, 0.3945, 0.7119], ["O", 0.3729, 0.2269, 0.8648], ["Mg", 0.3536, 0.3732, 0.9392], ["Ga", 0.8142, 0.8181, 0.7807], ["Ga", 0.7102, 0.4614, 0.7775], ["O", 0.0683, 0.3996, 0.7725], ["N", 0.1131, 0.8739, 0.9137], ["O", 0.0104, 0.9952, 0.965], ["O", 0.1278, 0.6033, 0.911], ["O", 0.1724, 0.7043, 0.7577], ["N", 0.638, 0.4223, 0.8133], ["O", 0.5688, 0.8238, 0.9145], ["Ga", 0.1366, 0.008, 0.6335], ["O", 0.6598, 0.8174, 0.6052], ["O", 0.308, 0.4955, 0.9132], ["N", 0.7318, 0.4078, 0.8726], ["O", 0.295, 0.023, 0.6548], ["Ga", 0.7965, 0.3231, 0.9031], ["O", 0.23, 0.653, 0.8139], ["N", 0.3726, 0.8183, 0.8715], ["O", 0.2801, 0.3143, 0.7482], ["O", 0.5002, 0.3345, 0.9211], ["O", 0.4682, 0.1693, 0.7104], ["Mg", 0.3639, 0.8395, 0.8304], ["O", 0.9956, 0.0045, 0.6057], ["O", 0.4959, 0.4946, 0.6043], ["Ga", 0.3334, 0.9029, 0.629], ["O", 0.1694, 0.8703, 0.6064], ["Mg", 0.125, 0.6858, 0.6843], ["Ga", 0.6166, 0.5378, 0.6712], ["N", 0.5175, 0.6485, 0.8428], ["N", 0.7143, 0.89, 0.7608], ["O", 0.2981, 0.8493, 0.7065], ["O", 0.9863, 0.8447, 0.7693], ["Ga", 0.4838, 0.8498, 0.9481], ["O", 0.51, 0.4957, 0.9654], ["O", 0.8263, 0.4963, 0.9218], ["N", 0.6081, 0.1582, 0.9034], ["O", 0.9774, 0.1794, 0.7306], ["O", 0.6388, 0.6927, 0.6538], ["Ga", 0.4897, 0.3296, 0.6203], ["O", 0.2424, 0.3507, 0.6971], ["Mg", 0.6368, 0.7101, 0.7338], ["O", 0.4648, 0.9506, 0.7596], ["Ga", 0.6327, 0.9808, 0.7804], ["O", 0.3231, 0.1737, 0.6057], ["N", 0.0424, 0.0777, 0.8659], ["O", 0.9293, 0.4187, 0.8194], ["O", 0.8165, 0.8762, 0.819], ["O", 0.9993, 0.5167, 0.6075], ["Ga", 0.0101, 0.7207, 0.747], ["O", 0.609, 0.3038, 0.7539], ["Mg", 0.9974, 0.6479, 0.943], ["O", 0.3876, 0.916, 0.9249], ["Ga", 0.1454, 0.1921, 0.7203], ["Ga", 0.1684, 0.5639, 0.634], ["Ga", 0.2258, 0.2594, 0.8628], ["O", 0.3496, 0.6852, 0.9669], ["Ga", 0.0807, 0.5671, 0.7875], ["O", 0.3248, 0.6685, 0.605], ["N", 0.0497, 0.1842, 0.8035], ["O", 0.7068, 0.1089, 0.7237], ["Ga", 0.1552, 0.9706, 0.9483], ["Mg", 0.5057, 0.1503, 0.9426], ["N", 0.1678, 0.3348, 0.9615], ["Ga", 0.0027, 0.1834, 0.6208], ["Ga", 0.2387, 0.8046, 0.9001], ["O", 0.145, 0.0316, 0.7062], ["N", 0.6638, 0.336, 0.6081], ["O", 0.3236, 0.14, 0.9638], ["Mg", 0.4507, 0.6537, 0.8875], ["O", 0.9762, 0.8704, 0.6551], ["O", 0.2358, 0.7444, 0.6504], ["N", 0.195, 0.4142, 0.8582], ["Ga", 0.648, 0.8497, 0.8384], ["Ga", 0.7729, 0.4195, 0.8353], ["O", 0.8947, 0.7447, 0.8687], ["O", 0.8264, 0.1593, 0.9656], ["Ga", 0.985, 0.0399, 0.8284], ["Ga", 0.7906, 0.5896, 0.8902], ["Ga", 0.199, 0.3256, 0.7812], ["O", 0.6542, 0.3264, 0.9658], ["O", 0.7636, 0.1812, 0.7795], ["Ga", 0.1366, 0.4497, 0.8924], ["O", 0.0283, 0.4892, 0.6659], ["Ga", 0.674, 0.1607, 0.6246], ["Ga", 0.6637, 0.4859, 0.9448], ["O", 0.8833, 0.9594, 0.9125], ["O", 0.993, 0.7242, 0.709], ["Ga", 0.8039, 0.0086, 0.7294], ["O", 0.1529, 0.8165, 0.9673], ["Mg", 0.8046, 0.8066, 0.6295], ["N", 0.8369, 0.1707, 0.6075], ["N", 0.5013, 0.009, 0.6091], ["Ga", 0.3461, 0.7816, 0.7381], ["O", 0.8066, 0.8613, 0.7095], ["O", 0.3538, 0.454, 0.8031], ["O", 0.4195, 0.6562, 0.7325], ["Ga", 0.9866, 0.2353, 0.9453], ["Ga", 0.5304, 0.2722, 0.8864], ["Ga", 0.7256, 0.8113, 0.9306], ["O", 0.158, 0.3414, 0.6044], ["Ga", 0.2718, 0.3486, 0.659], ["Ga", 0.8349, 0.3792, 0.6745], ["O", 0.5585, 0.9239, 0.8155], ["Ga", 0.9287, 0.2655, 0.7999], ["Mg", 0.8721, 0.2956, 0.7401], ["O", 0.8344, 0.6694, 0.605], ["Mg", 0.4858, 0.6558, 0.6265], ["Ga", 0.5533, 0.5378, 0.8141], ["Ga", 0.8879, 0.0935, 0.8863], ["O", 0.7109, 0.2034, 0.6611], ["Mg", 0.1992, 0.5347, 0.9455], ["Ga", 0.3099, 0.02, 0.693], ["O", 0.3053, 0.5234, 0.6491], ["O", 0.8277, 0.6529, 0.965], ["O", 0.664, 0.6175, 0.7756], ["O", 0.1162, 0.1712, 0.6491], ["O", 0.7745, 0.5105, 0.6591], ["O", 0.6796, 0.6335, 0.9156], ["Ga", 0.6188, 0.3708, 0.7175], ["O", 0.5229, 0.0112, 0.9687], ["Ga", 0.003, 0.9084, 0.8889]]}, "definitions": "The barrier for holes is the channel's valence edge less the insulator's, and that for electrons is the insulator's conduction edge less the channel's. By our own rule, the glass's valence edge passes over one filled level for every 20 anions, which in oxides usually puts it 0.2 to 0.7 eV under the highest, and with nitrogen can put it further. Its conduction edge passes over up to as many empty levels that are spread over fewer than ten atoms.", "run_times": ["r²SCAN and HSE06 on the channel's crystal (8 atoms): 8 s on 16 vCPUs (Intel Xeon).", "melt, quench and vibrations of the glass with PET-MAD, 6 runs (125 atoms): 1,481 to 2,695 s each on 4 vCPUs (AMD EPYC, Intel Xeon).", "r²SCAN relaxation of the glass in the DFT code, 6 runs (125 atoms): 164 to 1,038 s each on 16 vCPUs (AMD EPYC, Intel Xeon).", "levels of the glass in the DFT code, once with HSE06 and twice with dielectric-dependent PBE0, 6 runs (125 atoms): 477 to 850 s each on 16 vCPUs (AMD EPYC, Intel Xeon).", "melt and quench of the insulator on the channel with PET-MAD, 10 runs (304 atoms): 759 to 2,053 s each on 16 vCPUs (AMD EPYC, Intel Xeon).", "r²SCAN relaxation of the stack in the DFT code, 10 runs (400 atoms): 301 to 910 s each on 16 vCPUs (AMD EPYC, Intel Xeon)."]}